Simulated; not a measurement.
{"formula": "La2S3", "space_group": "Pnma", "property": "phonon spectrum", "method": {"name": "harmonic phonons by finite displacements in r²SCAN+rVV10", "program": "The DFT code for the forces and phonopy 4.13 for the interpolation, with our own scripts for the force constants and sums", "known_error": "In our tests of r²SCAN on insulators without moments, the highest optical frequency at Γ, without any longitudinal shift, was typically 1.3% from the measured one (91 crystals) and the entropy at 298 K 1.2% (62), with nine in ten within about 6 and 4%, but one soft polar mode was 30% too low."}, "notes": ["The force constants are from frozen waves at 8 distinct wavevectors, on a superlattice that is at least 8 Å across.", "The LO–TO splitting is from Born charges and ε∞ found by perturbation theory with r²SCAN.", "The optical frequencies at Γ are without the shift of the longitudinal modes.", "On a superlattice under 10 Å across the displacements may be off by 5% or more, since it has few of the long waves on which they rest.", "The sums over the modes are given whether or not the crystal survives to each temperature, and leave out anharmonicity and thermal expansion.", "An instability between the calculated wavevectors could be missed, as could a weak one to a uniform strain.", "The Debye temperature is that of a Debye spectrum with the same mean frequency, and can lie far from the usual one, which rests on the sound waves.", "The dispersion's lines are in the reciprocal axes of the conventional cell, and run from Γ up to the wave that doubles the primitive cell. A point with * is interpolated, which is least sure for the lowest branches, and can make a real mode imaginary. At ζ = 0 the longitudinal modes have their shift for that direction. On a superlattice under 10 Å across, a low mode with * can be off by half or more, as one was in our test of HfVGe.", "Wavevectors q are in the reciprocal axes of the conventional cell.", "The remaining notes are on the crystal's structure and ground state.", "The gap in r²SCAN+rVV10 is typically 20 to 30% too narrow, by our tests."], "caution": "The crystal's structure or ground state is in some doubt; see the notes after the results.", "structure": {"cell": {"a": 7.587, "b": 4.15, "c": 15.844}, "sites": [["La", "4c", 0.145, 0.25, 0.2045], ["La", "4c", 0.2645, 0.25, 0.9558], ["S", "4c", 0.0103, 0.25, 0.3903], ["S", "4c", 0.1462, 0.25, 0.7802], ["S", "4c", 0.3714, 0.25, 0.567]], "relaxed_in": "r²SCAN+rVV10", "starting_structure": "a measured one from the Crystallography Open Database"}, "values": {"has_imaginary_modes": false, "highest_frequency_cm-1": 318, "optical_frequencies_at_gamma_cm-1": [50, 52, 55, 56, 75, 80, 80, 82, 87, 88, 91, 91, 96, 98, 111, 120, 129, 131, 148, 150, 153, 166, 171, 175, 176, 177, 182, 188, 190, 191, 192, 194, 197, 201, 201, 203, 209, 210, 212, 214, 214, 214, 220, 226, 227, 230, 232, 234, 235, 269, 272, 279, 280, 289, 303, 311, 312], "highest_longitudinal_frequency_at_gamma_cm-1": 318, "frequencies_at_zone_boundary_cm-1": {"q = (0, 0, 1/2)": [28, 28, 28, 28, 50, 50, 70, 70, 72, 72, 84, 84, 91, 91, 91, 91, 105, 105, 133, 133, 141, 141, 154, 154, 172, 172, 172, 172, 180, 180, 190, 190, 192, 192, 193, 193, 206, 206, 206, 206, 212, 212, 218, 218, 219, 219, 227, 227, 232, 232, 250, 250, 279, 279, 285, 285, 301, 301, 312, 312], "q = (1/2, 0, 0)": [51, 51, 58, 58, 69, 69, 72, 72, 76, 76, 76, 76, 87, 87, 98, 98, 103, 103, 121, 121, 130, 130, 144, 144, 155, 155, 168, 168, 186, 186, 188, 188, 192, 192, 195, 195, 207, 207, 213, 213, 215, 215, 216, 216, 222, 222, 230, 230, 236, 236, 241, 241, 268, 268, 281, 281, 311, 311, 314, 314], "q = (1/2, 0, 1/2)": [54, 54, 60, 60, 64, 64, 66, 66, 76, 76, 83, 83, 84, 84, 102, 102, 109, 109, 109, 109, 136, 136, 144, 144, 154, 154, 167, 167, 187, 187, 189, 189, 191, 191, 195, 195, 208, 208, 212, 212, 214, 214, 216, 216, 223, 223, 230, 230, 238, 238, 238, 238, 270, 270, 279, 279, 312, 312, 313, 313], "q = (1/2, 1/2, 0)": [76, 76, 76, 76, 84, 84, 84, 84, 98, 98, 98, 98, 105, 105, 105, 105, 135, 135, 135, 135, 152, 152, 152, 152, 168, 168, 168, 168, 182, 182, 182, 182, 191, 191, 191, 191, 206, 206, 206, 206, 214, 214, 214, 214, 225, 225, 225, 225, 250, 250, 250, 250, 277, 277, 277, 277, 282, 282, 282, 282], "q = (1/2, 1/2, 1/2)": [76, 76, 76, 76, 84, 84, 84, 84, 98, 98, 98, 98, 105, 105, 105, 105, 135, 135, 135, 135, 152, 152, 152, 152, 168, 168, 168, 168, 182, 182, 182, 182, 191, 191, 191, 191, 209, 209, 209, 209, 213, 213, 213, 213, 224, 224, 224, 224, 251, 251, 251, 251, 276, 276, 276, 276, 282, 282, 282, 282], "q = (0, 1/2, 0)": [80, 80, 83, 83, 86, 86, 88, 88, 93, 93, 98, 98, 104, 104, 113, 113, 119, 119, 141, 141, 148, 148, 158, 158, 161, 161, 168, 168, 176, 176, 180, 180, 193, 193, 197, 197, 199, 199, 207, 207, 212, 212, 217, 217, 230, 230, 232, 232, 241, 241, 255, 255, 269, 269, 279, 279, 280, 280, 292, 292], "q = (0, 1/2, 1/2)": [80, 80, 84, 84, 85, 85, 88, 88, 97, 97, 98, 98, 101, 101, 113, 113, 118, 118, 144, 144, 146, 146, 161, 161, 161, 161, 164, 164, 174, 174, 183, 183, 192, 192, 195, 195, 200, 200, 208, 208, 214, 214, 215, 215, 230, 230, 235, 235, 236, 236, 257, 257, 269, 269, 279, 279, 280, 280, 292, 292]}, "dispersion_cm-1": {"(ζ, 0, 0)": {"ζ = 0": [0, 0, 0, 50, 52, 55, 56, 76, 80, 80, 82, 87, 88, 91, 91, 96, 98, 111, 121, 129, 131, 148, 150, 153, 166, 175, 176, 177, 179, 183, 190, 191, 192, 194, 197, 201, 201, 203, 209, 210, 212, 214, 214, 214, 220, 226, 227, 230, 232, 233, 234, 265, 269, 272, 279, 280, 302, 311, 312, 314], "ζ = 1/4*": [29, 31, 49, 55, 59, 59, 61, 69, 76, 82, 84, 85, 85, 88, 90, 98, 106, 109, 119, 127, 127, 145, 147, 148, 160, 161, 167, 175, 183, 187, 188, 189, 190, 195, 197, 199, 201, 210, 211, 212, 213, 213, 214, 216, 219, 224, 228, 229, 233, 235, 240, 255, 268, 271, 279, 279, 309, 311, 313, 314], "ζ = 1/2": [51, 51, 58, 58, 69, 69, 72, 72, 76, 76, 76, 76, 87, 87, 98, 98, 103, 103, 121, 121, 130, 130, 144, 144, 155, 155, 168, 168, 186, 186, 188, 188, 192, 192, 195, 195, 207, 207, 213, 213, 215, 215, 216, 216, 222, 222, 230, 230, 236, 236, 241, 241, 268, 268, 281, 281, 311, 311, 314, 314]}, "(0, ζ, 0)": {"ζ = 0": [0, 0, 0, 50, 52, 55, 56, 75, 80, 80, 82, 87, 88, 91, 91, 96, 98, 111, 120, 129, 131, 148, 150, 153, 166, 171, 175, 176, 177, 182, 188, 191, 192, 193, 194, 201, 201, 203, 209, 210, 212, 214, 214, 214, 215, 226, 227, 230, 232, 234, 235, 269, 272, 279, 280, 289, 303, 311, 312, 318], "ζ = 1/4*": [53, 56, 67, 67, 75, 80, 81, 86, 91, 97, 99, 105, 106, 107, 118, 120, 120, 124, 124, 125, 131, 132, 135, 140, 159, 163, 165, 169, 170, 172, 184, 189, 190, 194, 196, 197, 201, 202, 212, 215, 217, 220, 222, 224, 227, 231, 233, 235, 238, 238, 242, 259, 262, 268, 275, 285, 290, 294, 295, 310], "ζ = 1/2": [80, 80, 83, 83, 86, 86, 88, 88, 93, 93, 98, 98, 104, 104, 113, 113, 119, 119, 141, 141, 148, 148, 158, 158, 161, 161, 168, 168, 176, 176, 180, 180, 193, 193, 197, 197, 199, 199, 207, 207, 212, 212, 217, 217, 230, 230, 232, 232, 241, 241, 255, 255, 269, 269, 279, 279, 280, 280, 292, 292]}, "(0, 0, ζ)": {"ζ = 0": [0, 0, 0, 50, 52, 55, 56, 75, 80, 80, 82, 87, 88, 91, 91, 96, 98, 111, 120, 129, 139, 148, 153, 157, 171, 171, 175, 176, 177, 182, 188, 190, 191, 192, 194, 197, 201, 201, 209, 210, 212, 214, 214, 214, 220, 226, 227, 230, 231, 234, 235, 268, 272, 279, 280, 289, 300, 303, 311, 313], "ζ = 1/4*": [14, 15, 25, 41, 42, 62, 64, 69, 77, 81, 83, 83, 86, 90, 91, 94, 103, 109, 124, 134, 137, 146, 153, 156, 171, 172, 174, 175, 178, 182, 189, 190, 191, 192, 193, 195, 203, 203, 209, 209, 212, 212, 215, 216, 220, 225, 227, 227, 232, 233, 241, 260, 278, 279, 280, 288, 300, 302, 311, 312], "ζ = 1/2": [28, 28, 28, 28, 50, 50, 70, 70, 72, 72, 84, 84, 91, 91, 91, 91, 105, 105, 133, 133, 141, 141, 154, 154, 172, 172, 172, 172, 180, 180, 190, 190, 192, 192, 193, 193, 206, 206, 206, 206, 212, 212, 218, 218, 219, 219, 227, 227, 232, 232, 250, 250, 279, 279, 285, 285, 301, 301, 312, 312]}}, "density_of_states": {"bin_width_cm-1": 20, "percent_of_modes": [0, 1, 2, 7, 11, 8, 7, 6, 8, 11, 12, 10, 4, 6, 5, 3]}, "mean_frequency_cm-1": 174, "mean_frequency_by_element_cm-1": {"La": 114, "S": 214}, "debye_temperature_of_the_mean_frequency_K": 334, "widest_gap_cm-1": 0, "zero_point_energy_meV_per_atom": 32.4, "vibrational_free_energy_meV_per_atom": {"50 K": 32, "100 K": 28, "200 K": 10, "298 K": -19, "600 K": -150, "1000 K": -383}, "vibrational_entropy_J_per_K_mol_atoms": {"50 K": 3.1, "100 K": 10.6, "200 K": 23.6, "298 K": 32.6, "600 K": 49.4, "1000 K": 62.0}, "isochoric_heat_capacity_J_per_K_mol_atoms": {"50 K": 6.6, "100 K": 15.2, "200 K": 21.6, "298 K": 23.3, "600 K": 24.5, "1000 K": 24.8}, "isochoric_specific_heat_at_298_K_J_per_g_K": 0.312, "mean_on_site_force_constant_N_per_m": {"La": 125, "S": 92}, "rms_displacement_along_one_axis_at_298_K_Å": {"La": 0.081, "S": 0.089}, "rms_displacement_along_one_axis_at_0_K_Å": {"La": 0.035, "S": 0.052}, "rms_displacement_by_axis_at_298_K_Å": {"La": {"a": 0.085, "b": 0.075, "c": 0.083}, "S": {"a": 0.091, "b": 0.088, "c": 0.089}}}, "measured": ["Measured: Debye temperature 317 K (α).", "Measured on La2S3 (phase not stated): heat capacity 28.894 cal/(mol K) (298 K).", "Measured on La2S3 (phase not stated): heat capacity 24.178 J/(K·mol of atoms) (298 K).", "Measured: standard entropy 165 J/(mol K) (rhomb, 298 K)."], "ground_state": {"method": "r²SCAN+rVV10", "program": "dft", "energy_above_hull_meV_per_atom": 0, "magnetic_order": "none"}, "notes_on_the_results": {"notes": ["The zone's boundary is listed only where a wave doubles the cell. The softest mode there has 76% of its kinetic energy on La and 24% on S, and moves the atoms mostly along b.", "The spectrum has no gap wider than 6 cm⁻¹.", "The remaining notes are on the crystal's structure and ground state.", "Learned potentials relaxed some other structures of this formula and put them higher, and DFT didn't calculate them, so one may still be lower."]}, "run_times": {"this_property": ["r²SCAN+rVV10 single point, 83 runs: from 17 s (20 atoms, 64 k-points) to 70 s (40 atoms, 32 k-points) on 16 vCPUs, summing to 60 min.", "r²SCAN DFPT permittivity and Born charges with their ground state (20 atoms, 40 k-points, further k-points of its own for the field's response): 56 s on 16 vCPUs (AMD EPYC).", "phonopy, phonon spectrum and thermal properties from given force constants (20 atoms): 3 s on 4 vCPUs (AMD EPYC).", "phonopy, phonon density of states from given force constants (20 atoms): 2 s on 4 vCPUs (AMD EPYC).", "phonopy, phonon dispersion from given force constants (20 atoms): 2 s on 4 vCPUs (AMD EPYC).", "Together these used 16 vCPU-hours."]}}